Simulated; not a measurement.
{"formula": "Ra2PtThO6", "space_group": "Fm-3m", "property": "refractive index and optical absorption", "method": {"name": "r²SCAN by independent particles, moved to HSE06's gap, without excitons, local fields, phonons or spin–orbit coupling", "program": "dft", "known_error": "In our tests on 54 crystals with direct gaps over 1.2 eV, it missed the refractive index measured below the gap by 3% on average, while Abbe numbers were about a quarter too high, and absorption near the edge was often only half the measured."}, "notes": ["If p, d or f levels of Pt form a band edge, spin–orbit coupling mixes them, which can brighten a weak or forbidden transition, though not one that parity forbids.", "If this gap lies between the filled and the empty d levels of Pt, excitations within that shell can absorb light far below it.", "The onsets share the error of HSE06's gap. We have no test on such crystals, and in our tests on nine compounds of Pd, Pt or Ir without moments, none an oxide, fluoride or chloride, HSE06 missed the measured gap by 0.3 eV on average, either way.", "The remaining notes are on the crystal's structure and ground state.", "Nearly all the compounds of Ra from which the hull is built are copies of like elements' compounds, so a missing competing phase is likelier than usual.", "In our tests on compounds of Rh, Ir, Pd, Pt or Au with oxygen or a halogen, the gap in r²SCAN was typically 30 to 50% narrower than HSE06's, which may itself be too wide.", "With spin–orbit coupling a gap in r²SCAN is usually too narrow, so it needn't be nearer the real one than the gap without."], "caution": "Some of these results are doubtful; see the notes after them.", "structure": {"cell": {"a": 8.614}, "sites": [["Ra", "8c", 0.25, 0.25, 0.25], ["Pt", "4a", 0, 0, 0], ["Th", "4b", 0.5, 0.5, 0.5], ["O", "24e", 0.2361, 0, 0]], "relaxed_in": "r²SCAN", "starting_structure": "a guess, made by putting other elements into another crystal's structure, with its cell estimated from like compounds, by learned potentials and a fit to DFT's volumes"}, "values": {"refractive_index_at_long_wavelengths": 2.18, "electronic_permittivity": 4.76, "refractive_index_at_589_nm": 2.24, "abbe_number": 29, "onset_of_direct_absorption_at_1_per_μm_eV": 4.71, "onset_above_band_gap_eV": 0.79, "onset_of_direct_absorption_at_10_per_μm_eV": 5.18, "direct_absorption_at_589_nm_per_μm": 0, "efficiency_of_an_ideal_solar_cell_0.5_μm_thick_by_direct_absorption_percent": 0.0}, "ground_state": {"method": "r²SCAN", "program": "dft", "energy_above_hull_meV_per_atom": 0, "magnetic_order": "none"}, "notes_on_the_results": {"notes": ["Every transition is moved up by 1.32 eV, which makes the least direct gap 3.95 eV, as in HSE06. The band gap in HSE06 is 3.92 eV, and without phonons nothing is absorbed between the two.", "The transition across r²SCAN's least direct gap, at X, is forbidden or nearly so: its Kane energy 2|p|²/m is under 0.01 eV. The first transition at that point whose mean Kane energy is 1 eV or more lies 1.30 eV higher.", "Direct absorption that is under 1 per μm, but can still matter in a thick piece, begins at the least direct gap of 3.95 eV.", "Up to 11 eV, the mean ε₂, smoothed by 0.1 eV, has peaks of 6.3 at 5.5 eV, 6.2 at 7.3 eV and 7.0 at 8.8 eV.", "Spin–orbit coupling, which is left out, narrows the least direct gap by 0.12 eV, and may move the onsets by as much."]}, "run_times": {"this_property": ["HSE06 single point (10 atoms, 4×4×4 k-mesh): 7 s on 16 vCPUs (AMD EPYC).", "r²SCAN single point with independent-particle optics, 2 runs (10 atoms, 5×5×5 k-mesh): 14 s (1 k-point for the optics, 45 empty bands) and 2.1 min (61 empty bands, k·p interpolation between the k-points) on 4 vCPUs (Intel Xeon).", "Together these used 11 vCPU-minutes."]}}